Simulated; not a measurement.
{"material": "rock-salt MgO with 2 Li for Mg and 2 F for O in 16 formula units, in the lowest arrangement found, stress-free", "wanted": "its permittivity, soft modes and gap, as a capacitor's dielectric", "series": ["rock-salt MgO with n times 1 Li for Mg and 1 F for O, in the lowest arrangement found, stress-free: the share changes"], "method": "Plane-wave PAW DFT in VASP 6.6.1 (a patched build, r10), at 0 K and without spin, in a neutral periodic cell, Mg₁₄Li₂O₁₄F₂. It has a cutoff of 600 eV, mostly the GW potentials, a correction for Pulay stress, and 16 k-points, moved a quarter of a step off Γ. The learned potential PET-MAD relaxed all 42 distinct arrangements of the added and missing atoms. It then searched for distortions from 216 shaken starts, and PBEsol relaxed its lowest minimum. The arrangements had two searches, of which the second and longer favoured symmetric ones, and replaced the first only if PBEsol put it 3 meV per formula unit lower. Each functional relaxed the atoms and the lattice itself, and went on downhill wherever a vibration at Γ was unstable, alone or with a strain, whose stiffness was taken from the learned potential. So only distortions with this cell's period were tried. Force constants are by central differences: along all 93 directions in PBEsol, and along the soft and polar ones (5 in r²SCAN+rVV10 and 9 in the LDA) in the others, with PBEsol's between the rest. Optical permittivities and Born charges are by perturbation theory, which VASP doesn't have for meta-GGAs. So each permittivity that is labelled r²SCAN+rVV10 has that functional's structure and forces, but PBEsol's optical part and Born charges on that structure. For fields of 1 MV/cm, the atoms are relaxed at fixed strain under the field's forces on their zero-field Born charges, with the symmetry that the field leaves. Gaps are on a finer mesh through Γ. A hybrid's is for the r²SCAN+rVV10 structure, as PBEsol's gap there plus the hybrid's change from it on a coarse mesh. The dielectric-dependent hybrid is PBE0 with its share of exact exchange set to 1 over PBEsol's mean optical permittivity there.", "definitions": "Permittivities are relative and at fixed strain, for one domain with classical ions at 0 K, and have no part from moving walls, hopping defects or carriers. a, b and c are the conventional axes of the ideal rock-salt structure, as this cell deforms them. Where it shears them, values along a, b and c are along the three perpendicular directions that lie nearest to them. A mean is a third of the trace. A numerical range is for every force constant being 0.1 eV/Å² stiffer or softer, and a permittivity is given as over a value where a direction that carries a dipole is too flat to resolve. The permittivity between two fields is the change in electric displacement over the change in field, each applied to the relaxed cell. An axis's soft mode is the lowest transverse vibration that gives at least a tenth of the ions' permittivity along it, or else the one that gives most. Where several give about a tenth, a slight change in the forces can change which that is. A negative frequency is an imaginary one. A polar distortion is one that allows a polarisation which the ions on their ideal sites wouldn't, and may be only a dopant's off-centring. Shifts are from the nearest ideal sites, less the anions' mean shift. Their polarisation has no part from the electrons, and includes that of the atoms that move around a dopant or vacancy, which isn't ferroelectricity. Space groups hold within 0.012 Å, and coordinations are Hoppe's effective ones. A cell's framework is the bonds of the cations on Mg's sites, up to 1.3 times each one's mean length. The cell counts as its phase while it keeps most of the ideal framework's bonds, gains few others, and keeps roughly its shape, so it may be tilted, distorted, or rebuilt around a dopant.", "known_errors": ["Against measurements, where the first method is judged by marks that were set beforehand. In these checks alone, a cell with any polar distortion counts as having a 1/ε of 0, since none of the measured crystals is ferroelectric.", "1/ε of rock-salt oxides at room temperature, in r²SCAN+rVV10, PBEsol and the LDA: 4 values are off by a mean 20%, 32% and 29%, or with signs −18%, −32% and −27% (mark 20%). That passes.", "1/ε between undoped oxides or their axes, in r²SCAN+rVV10, PBEsol and the LDA: 20 changes are off by 23%, 24% and 26% of their mean size (mark 50%); the sign is right in 20, 20 and 20 of 20 (mark 80%). That passes. Scored again afterwards, with each polar cell's own permittivity: 20 changes are off by 24%, 26% and 26% of their mean size; the sign is right in 20, 19 and 20 of 20.", "1/ε with doping or alloying, in rutile, perovskites and MgO, where Al in rutile has only a sign, in r²SCAN+rVV10, PBEsol and the LDA: 7 changes are off by 132%, 122% and 136% of their mean size (mark 50%); the sign is right in 8, 5 and 7 of 10 (mark 80%). That misses. Scored again afterwards, with each polar cell's own permittivity: 7 changes are off by 62%, 72% and 63% of their mean size; the sign is right in 8, 6 and 7 of 10.", "The permittivity in a field has no check against measurements for such oxides.", "Undoped oxides' soft modes at room temperature, in r²SCAN+rVV10, PBEsol and the LDA: 11 values are off by a mean 17%, 27% and 15%, or with signs −14%, −27% and −9% (mark 15%). That misses.", "Undoped oxides' lattice constants at room temperature, in r²SCAN+rVV10, PBEsol and the LDA: 12 values are off by a mean 0.2%, 0.3% and 1.2%, or with signs −0.2%, −0.3% and −1.2% (mark 0.5%). That passes.", "Undoped oxides' optical permittivity, which for the first method is PBEsol's on its structure, in r²SCAN+rVV10, PBEsol and the LDA: 7 values are off by a mean 15%, 16% and 15%, or with signs 15%, 16% and 15% (mark 10%). That misses.", "Undoped oxides' gaps, mostly optical ones, in HSE06, the dielectric-dependent hybrid, r²SCAN+rVV10, PBEsol and the LDA: 18 values are off by a mean 8%, 6%, 29%, 42% and 40%, or with signs −2.6%, 3.0%, −29%, −42% and −40% (mark 10%); 11 changes are off by 38%, 20%, 38%, 48% and 43% of their mean size (mark 50%); the sign is right in 10, 11, 10, 9 and 10 of 11 (mark 80%). That passes.", "Measured films of about Mg₁₃Be₃O₁₆ have a permittivity of 18 (Lee and others), nearly twice MgO's, which this method misses: r²SCAN+rVV10 gives about 9.6, against MgO's 9.5.", "A finer k-mesh moved a soft mode's force constant by up to 0.1 eV/Å² in rutile, anatase and SrTiO₃, which is about 3% of a permittivity of 100, and 30% of one of 1,000. Equivalent axes can differ by as much. Four cases were repeated whole on finer meshes, which moved their gaps by under 1%.", "In the first 63 repeats in Quantum ESPRESSO, with other potentials, PBEsol's 1/ε differed by a median 3%. Soft crystals differed more: KTaO₃'s permittivity was about 330 here and 2,500 there, and BaO's 109 and 75.", "A doped cell is one arrangement, and not an average over them. So the arrangement, and the cell's shape, can decide the sign of a change, and of a trend with the share.", "The learned potential slightly favours polar forms. Of the first 135 cells that were searched again from another seed, two ended lower, by 1 and 4 meV per formula unit. "], "static_permittivity_along_a_b_c": {"r²SCAN+rVV10": [9.23, 9.51, 9.23], "PBEsol": [9.88, 10.4, 9.88], "LDA": [9.21, 9.54, 9.21]}, "mean_static_permittivity": {"r²SCAN+rVV10": 9.32, "PBEsol": 10.0, "LDA": 9.32}, "optical_permittivity_along_a_b_c": {"PBEsol on the r²SCAN+rVV10 structure": [3.02, 3.01, 3.02], "PBEsol": [3.04, 3.03, 3.04], "LDA": [2.98, 2.98, 2.98]}, "along b (the most polarisable axis in PBEsol)": {"static_permittivity's_numerical_range": {"r²SCAN+rVV10": [9.44, 9.6], "PBEsol": [10.3, 10.5], "LDA": [9.46, 9.62]}, "permittivity_between_fields_of_±1_MV_per_cm": {"r²SCAN+rVV10": 9.52, "PBEsol": 10.4, "LDA": 9.55}, "polarisation_gained_in_each_field_uC_per_cm2": {"r²SCAN+rVV10": [0.75, 0.75], "PBEsol": [0.83, 0.83], "LDA": [0.76, 0.76]}, "energy_stored_in_each_field_J_per_cm3": {"r²SCAN+rVV10": [0.38, 0.38], "PBEsol": [0.42, 0.42], "LDA": [0.38, 0.38]}}, "soft_mode_along_a_b_c_per_cm": {"r²SCAN+rVV10": [422, 295, 422], "PBEsol": [401, 276, 401], "LDA": [429, 293, 429]}, "its_share_of_the_ions'_permittivity": {"r²SCAN+rVV10": [0.27, 0.21, 0.27], "PBEsol": [0.21, 0.28, 0.21], "LDA": [0.24, 0.2, 0.24]}, "the_cell's_lowest_and_highest_optical_vibration_per_cm": {"PBEsol": [225, 591]}, "gap_eV": {"r²SCAN+rVV10": 5.62, "PBEsol": 4.56, "LDA": 4.92, "HSE06": 6.58, "dielectric-dependent hybrid": 8.16}, "dielectric-dependent_hybrid's_share_of_exact_exchange": 0.331, "space_group": {"r²SCAN+rVV10": "Fmmm", "PBEsol": "Fmmm", "LDA": "Fmmm"}, "a_b_c_A": {"r²SCAN+rVV10": [4.183, 4.178, 4.183], "PBEsol": [4.208, 4.204, 4.208], "LDA": [4.157, 4.149, 4.157]}, "angles_deg": {"r²SCAN+rVV10": [90.0, 90.0, 90.0], "PBEsol": [90.0, 90.0, 90.0], "LDA": [90.0, 90.0, 90.0]}, "volume_per_formula_unit_A3": {"r²SCAN+rVV10": 18.28, "PBEsol": 18.61, "LDA": 17.93}, "mean_polar_shift_of_Mg_along_a_b_c_A": {"r²SCAN+rVV10": [0.0, 0.0, 0.0], "PBEsol": [0.0, 0.0, 0.0], "LDA": [0.0, 0.0, 0.0]}, "what_explains_them_in_r²SCAN+rVV10": {"by_element": {"Mg": {"mean_bond_A": 2.085, "shortest_bond_A": 2.011, "coordination": 6.0, "largest_shift_A": 0.07, "mean_PBEsol_born_charge_along_a_b_c_e": [1.95, 1.93, 1.95]}, "Li": {"mean_bond_A": 2.079, "shortest_bond_A": 1.98, "coordination": 5.3, "largest_shift_A": 0.19, "mean_PBEsol_born_charge_along_a_b_c_e": [1.02, 1.13, 1.02]}, "F": {"largest_shift_A": 0.08, "mean_PBEsol_born_charge_along_a_b_c_e": [-1.25, -1.44, -1.25]}, "O": {"largest_shift_A": 0.03, "mean_PBEsol_born_charge_along_a_b_c_e": [-1.92, -1.89, -1.92]}}, "framework's_bonds": {"ideal": 96, "lost": 0, "new": 0}, "valence_edge": {"over_the_mean_potential_at_the_oxygen_cores_eV": 121.23, "elements'_shares": {"O": 0.97}}, "conduction_edge": {"over_the_mean_potential_at_the_oxygen_cores_eV": 126.84, "elements'_shares": {"Mg": 0.45, "O": 0.43, "F": 0.06, "Li": 0.06}}}, "changes": {"from": "rock-salt MgO, stress-free", "1000 over the mean static permittivity": {"r²SCAN+rVV10": 1.5, "PBEsol": 0.4, "LDA": 1.0, "methods_agree_on_the_sign": "too close to tell"}, "the permittivity between fields of ±1 MV/cm along the most polarisable axis": {"r²SCAN+rVV10": 0.05, "PBEsol": 0.3, "LDA": 0.15, "methods_agree_on_the_sign": "too close to tell"}, "the gap, in eV": {"r²SCAN+rVV10": -0.13, "PBEsol": -0.09, "LDA": -0.12, "HSE06": -0.08, "dielectric-dependent hybrid": 0.05, "methods_agree_on_the_sign": "no"}}, "r²SCAN+rVV10_structure": {"cell_A": [[4.182, 4.178, 4.182], [4.185, 4.178, -4.185], [-4.182, 4.178, -4.182]], "fractional_positions": {"Mg": "0.2532 0.0000 0.7584; 0.9975 0.2601 0.2424; 0.0084 0.0000 0.0032; 0.2472 0.2557 0.9972; 0.9972 0.5000 0.5028; 0.4924 0.2601 0.7475; 0.2528 0.5000 0.2472; 0.2576 0.7399 0.5025; 0.4968 0.0000 0.4916; 0.7416 0.0000 0.2468; 0.7528 0.5000 0.7472; 0.5028 0.7443 0.2528; 0.4972 0.5000 0.0028; 0.7525 0.7399 0.0076", "Li": "0.0161 0.7178 0.7661; 0.7339 0.2822 0.4839", "F": "0.0066 0.0000 0.4934; 0.7434 0.0000 0.7566", "O": "0.0035 0.2464 0.7535; 0.9980 0.4999 0.0021; 0.5025 0.0000 0.9975; 0.2475 0.0000 0.2525; 0.4979 0.5001 0.5020; 0.9978 0.7544 0.2478; 0.2521 0.4999 0.7480; 0.2522 0.2456 0.5022; 0.5001 0.2464 0.2501; 0.4978 0.7544 0.7478; 0.2499 0.7536 0.9999; 0.7520 0.5001 0.2479; 0.7522 0.2456 0.0022; 0.7465 0.7536 0.4965"}}, "run_times": ["a search with the learned potential PET-MAD (32 atoms): 146 s on 16 vCPUs (AMD EPYC).", "a search with the learned potential PET-MAD (32 atoms): 139 s on 32 vCPUs (Intel Xeon).", "PBEsol relaxation in VASP, 2 runs (32 atoms): 85 to 92 s each on 32 vCPUs (AMD EPYC).", "PBEsol forces on displaced atoms in VASP, 3 runs (32 atoms): 300 to 449 s each on 32 vCPUs (Intel Xeon).", "r²SCAN+rVV10 relaxation in VASP (32 atoms): 760 s on 32 vCPUs (AMD EPYC).", "PBEsol permittivity and Born charges by perturbation theory in VASP, 2 runs (32 atoms): 253 to 290 s each on 32 vCPUs (AMD EPYC, Intel Xeon).", "r²SCAN+rVV10 forces on displaced atoms in VASP, 3 runs (32 atoms): 205 to 499 s each on 32 vCPUs (AMD EPYC, Intel Xeon).", "r²SCAN+rVV10 relaxation under constant forces in VASP (32 atoms): 654 s on 32 vCPUs (AMD EPYC).", "r²SCAN+rVV10 levels on a fine mesh in VASP (32 atoms): 183 s on 32 vCPUs (Intel Xeon).", "PBEsol relaxation under constant forces in VASP (32 atoms): 57 s on 32 vCPUs (Intel Xeon).", "PBEsol levels on a fine mesh in VASP, 2 runs (32 atoms): 89 to 126 s each on 32 vCPUs (AMD EPYC).", "LDA relaxation in VASP (32 atoms): 129 s on 32 vCPUs (AMD EPYC).", "LDA forces on displaced atoms in VASP, 4 runs (32 atoms): 59 to 294 s each on 32 vCPUs (AMD EPYC, Intel Xeon).", "LDA permittivity and Born charges by perturbation theory in VASP (32 atoms): 237 s on 32 vCPUs (AMD EPYC).", "LDA relaxation under constant forces in VASP (32 atoms): 54 s on 32 vCPUs (AMD EPYC).", "LDA levels on a fine mesh in VASP (32 atoms): 69 s on 32 vCPUs (Intel Xeon).", "HSE06 single point in VASP (32 atoms): 415 s on 32 vCPUs (AMD EPYC).", "dielectric-dependent hybrid single point in VASP (32 atoms): 733 s on 32 vCPUs (AMD EPYC)."]}